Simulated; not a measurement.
{"material": "amorphous SiO₂/largely crystalline HfO₂ with an oxide layer of 50% Al and 50% Zr", "family": "dipole layers between amorphous silica and largely crystalline hafnia", "design": {"dopant": "Al", "codopant": "Zr", "share": 50}, "added_cations_1e14_per_cm2": {"Al": 3.63, "Zr": 3.63}, "method": "Learned potentials made this structure. NEP89 quenched the two films, and PET-MAD relaxed them, and then, with every mass set to 25 u, melted the middle of the stack at 5000 K, held it at 3200 K for 4.5 ps, cooled it to 1400 K in 9 ps and then to 100 K, and relaxed it. r²SCAN at 500 eV (PAW, Γ point, dipole correction) then relaxed it for up to 12 steps, towards 0.12 eV/Å. Atoms tagged 0 stayed where the potentials put them, and those tagged 2 moved as one body. The undoped stacks' and crystalline oxides' values were calculated beforehand in the DFT code, with the same PAW files. A threshold shift is the vacuum step of a blank, which is the same stack with a layer of HfO₂, less this stack's.", "check_against_measurements": "This method missed its check: for six elements, differences between mean shifts were 0.32 V off, where 0.25 was allowed and predicting no change gives 0.44. That supports a large change's direction, and not its size. The other quantities are unchecked. Measured with Al alone, in other stacks: +40 mV for each 10¹⁴/cm² (Suarez-Segovia et al., IEEE Electron Device Letters), and +0.12 V for 0.56 nm of its oxide (Zheng et al., IEEE Transactions on Electron Devices, 2022). No measured shift was compared for Zr.", "limits": "There is no silicon channel, gate metal or fixed charge, and the layer was put at the interface by hand. The potentials have no explicit long-range electrostatics. PET-MAD's energies favour large dipoles more than r²SCAN's do, so it probably exaggerates differences between layers. The slab's free faces can set its gap. The melt's height is fixed by an assumed volume for each oxide, which the added thickness mostly repeats.", "note": "This is one small glass. Its step scatters from glass to glass by 0.6 to 1.2 V, depending on the layer, so only the mean of many is a prediction. A state's shares are as the DFT code divides it among the atoms, and another division would give other shares.", "zero_of_the_shifts": "The blank only adds HfO₂ to HfO₂, which should shift nothing, yet its vacuum step lies 0.26 ± 0.05 V from that of the stack with no layer, for an unknown cause. So the zero of these shifts is unsure by about that much, and those from the blank were mostly more negative than the measured ones.", "threshold_shift_of_all_cells_V": {"mean": 0.092, "standard_error": 0.076, "cells": 128, "mean_from_the_stack_with_no_layer": 0.357}, "r2SCAN": {"vacuum_step_hafnia_less_silica_eV": -0.322, "slab_gap_eV": 3.236, "highest_filled_state_shares": {"O": 0.95, "Si": 0.0, "Hf": 0.05, "Zr": 0.0, "Al": 0.0}, "lowest_empty_state_shares": {"O": 0.35, "Si": 0.04, "Hf": 0.0, "Zr": 0.61, "Al": 0.0}, "threshold_shift_V": -1.093, "largest_force_left_eV_per_angstrom": 0.084, "dopants": {"Al": {"effective_coordination_number": 4.35, "oxygen_bond_angstrom": 1.818, "share_of_its_oxygens_on_Si": 0.41, "share_of_its_oxygens_on_Hf": 0.71}, "Zr": {"effective_coordination_number": 4.9, "oxygen_bond_angstrom": 2.045, "share_of_its_oxygens_on_Si": 0.56, "share_of_its_oxygens_on_Hf": 0.44}}, "Si_O_Si_bridges": 35, "oxygens_on_one_Si": 26, "O_O_bonds": 0}, "structure_from_the_learned_potentials": {"cell_angstrom": [10.5, 10.5, 29.0], "elements": "O O O O O Si Si O Si Si Si O Si Si O O O Si O Si Si O O Si Si Si O O O O O Si O O O O O O O O Si O O O Si O O O O O O O O Si O O O Si Si O Si Si Si O Si O Si O O O O O Hf O O O Hf O Hf O O O O O O O Hf O O O Hf Hf O O O O Hf O O O O O O Hf Hf O Hf O Hf O O Hf O O Hf Hf O O Hf O Hf O Hf O Hf O Hf O O Hf O Hf O O Hf O O O O O O O Hf Hf O Zr O O Zr Zr O Al Al O O Al O O O Zr O O O O O Al", "tags": "1010110000001111001011010011000100110011101000010101110010110100101101102112222212121122122122212121111111122221112221122112111222121212212112111111111111111111111111", "positions_angstrom": [[10.492, 7.614, 13.716], [6.463, 9.793, 5.319], [8.372, 7.966, 11.622], [7.145, 3.904, 5.7], [4.42, 4.547, 13.058], [9.202, 0.754, 9.006], [5.062, 9.721, 6.157], [4.737, 3.018, 6.243], [2.286, 0.317, 6.237], [1.471, 7.931, 7.506], [6.609, 5.971, 8.592], [3.157, 4.156, 7.973], [1.509, 7.227, 13.294], [8.091, 9.396, 10.977], [1.258, 7.99, 9.142], [6.295, 7.939, 17.722], [5.326, 6.929, 8.218], [5.747, 4.28, 6.435], [1.884, 7.801, 11.787], [3.699, 2.698, 7.433], [1.344, 7.037, 10.453], [3.871, 1.467, 11.432], [3.79, 0.089, 5.601], [2.678, 1.507, 12.577], [8.681, 3.822, 6.268], [6.807, 9.943, 8.586], [9.388, 9.948, 10.003], [9.716, 2.527, 12.707], [4.597, 8.189, 6.048], [6.177, 4.528, 7.986], [0.676, 4.201, 8.612], [4.12, 2.505, 10.212], [8.748, 3.639, 7.888], [8.982, 10.395, 5.38], [5.629, 10.24, 15.545], [6.91, 5.98, 10.14], [1.889, 9.407, 6.948], [8.011, 6.479, 7.872], [9.878, 2.034, 9.749], [7.583, 0.885, 8.832], [2.173, 4.414, 9.19], [4.516, 2.015, 8.652], [2.03, 3.069, 12.859], [9.978, 0.842, 7.596], [9.97, 1.032, 5.98], [5.452, 10.163, 7.696], [8.366, 7.775, 5.557], [5.249, 3.548, 10.74], [2.732, 6.909, 7.254], [6.301, 5.075, 17.005], [0.962, 0.732, 5.373], [1.462, 0.659, 11.958], [2.598, 3.214, 10.196], [7.806, 5.101, 16.442], [9.45, 2.54, 5.621], [2.49, 1.681, 7.11], [6.295, 2.572, 13.028], [7.912, 9.303, 5.898], [6.488, 1.156, 15.891], [6.76, 9.238, 10.023], [9.066, 6.73, 6.612], [5.641, 3.869, 12.302], [4.341, 6.862, 6.908], [4.889, 5.607, 6.003], [2.526, 3.87, 16.842], [9.337, 5.275, 5.93], [9.751, 3.559, 9.135], [3.224, 1.094, 14.02], [0.046, 7.358, 6.942], [0.009, 6.254, 10.963], [9.252, 4.268, 10.493], [7.828, 9.237, 7.532], [9.585, 9.419, 22.141], [8.859, 4.89, 17.725], [0.514, 6.535, 16.425], [0.198, 0.669, 21.861], [6.916, 7.669, 23.232], [5.765, 2.419, 23.671], [4.326, 2.417, 22.151], [2.957, 9.411, 23.614], [1.244, 8.102, 18.636], [0.513, 5.92, 23.677], [4.415, 0.698, 18.098], [5.766, 5.922, 23.671], [6.98, 0.521, 17.381], [8.25, 9.268, 15.862], [6.917, 4.17, 23.237], [2.956, 5.914, 23.625], [3.552, 9.275, 19.987], [0.198, 4.168, 21.864], [9.582, 2.42, 22.144], [10.324, 9.52, 18.282], [2.92, 0.668, 21.666], [5.445, 4.167, 21.855], [2.956, 2.41, 23.63], [0.331, 9.096, 16.334], [9.584, 5.92, 22.14], [9.575, 2.837, 19.76], [0.513, 2.417, 23.681], [2.335, 2.251, 16.783], [6.901, 2.777, 19.165], [2.906, 9.768, 16.474], [4.144, 5.969, 20.012], [5.245, 6.217, 18.202], [9.604, 7.68, 15.506], [4.399, 2.174, 20.102], [3.721, 0.931, 15.943], [5.447, 7.666, 21.846], [4.328, 5.915, 22.15], [2.923, 7.655, 21.665], [8.204, 2.423, 23.609], [7.714, 8.013, 19.588], [1.887, 2.554, 19.684], [8.129, 0.013, 12.107], [1.665, 7.665, 23.25], [1.663, 4.164, 23.257], [8.173, 4.169, 21.652], [1.632, 5.996, 19.724], [2.726, 4.373, 19.644], [8.173, 0.673, 21.652], [6.914, 0.67, 23.234], [9.414, 5.887, 20.052], [3.003, 0.687, 19.554], [8.204, 9.42, 23.602], [0.057, 6.203, 18.408], [3.495, 7.248, 17.866], [6.054, 1.013, 19.253], [2.92, 4.157, 21.673], [0.514, 9.417, 23.678], [4.33, 9.416, 22.143], [8.089, 3.864, 15.473], [1.665, 0.665, 23.252], [5.338, 2.239, 15.914], [0.201, 7.67, 21.856], [8.001, 4.317, 19.564], [5.765, 9.419, 23.664], [8.205, 5.923, 23.604], [9.125, 7.73, 18.027], [8.175, 7.667, 21.649], [10.219, 0.246, 14.33], [6.807, 6.074, 19.55], [5.443, 0.669, 21.849], [0.341, 2.268, 18.401], [8.036, 3.282, 13.652], [1.644, 5.557, 13.068], [2.191, 8.003, 16.447], [9.766, 0.897, 17.265], [9.377, 4.972, 13.096], [0.317, 4.237, 12.077], [10.057, 0.568, 12.499], [1.114, 0.405, 18.92], [2.782, 7.586, 19.672], [9.172, 0.319, 15.698], [2.524, 7.591, 14.475], [9.338, 9.303, 20.01], [2.872, 4.426, 13.725], [3.708, 4.408, 17.852], [2.667, 4.527, 15.42], [6.642, 9.647, 19.751], [8.374, 6.012, 11.45], [2.33, 5.786, 10.012], [7.852, 1.378, 15.028], [1.153, 4.214, 17.801], [8.085, 6.441, 15.603], [6.988, 4.824, 12.511], [6.657, 9.284, 16.68]]}, "structure_after_r2SCAN": {"cell_angstrom": [10.5, 10.5, 29.0], "elements": "O O O O O Si Si O Si Si Si O Si Si O O O Si O Si Si O O Si Si Si O O O O O Si O O O O O O O O Si O O O Si O O O O O O O O Si O O O Si Si O Si Si Si O Si O Si O O O O O Hf O O O Hf O Hf O O O O O O O Hf O O O Hf Hf O O O O Hf O O O O O O Hf Hf O Hf O Hf O O Hf O O Hf Hf O O Hf O Hf O Hf O Hf O Hf O O Hf O Hf O O Hf O O O O O O O Hf Hf O Zr O O Zr Zr O Al Al O O Al O O O Zr O O O O O Al", "tags": "1010110000001111001011010011000100110011101000010101110010110100101101102112222212121122122122212121111111122221112221122112111222121212212112111111111111111111111111", "positions_angstrom": [[10.654, 7.738, 13.719], [6.463, 9.793, 5.319], [8.456, 7.967, 11.568], [7.145, 3.904, 5.7], [4.485, 4.557, 13.013], [9.195, 0.769, 8.998], [5.062, 9.721, 6.157], [4.737, 3.018, 6.243], [2.286, 0.317, 6.237], [1.471, 7.931, 7.506], [6.609, 5.971, 8.592], [3.157, 4.156, 7.973], [1.646, 7.287, 13.282], [8.154, 9.406, 10.965], [1.269, 8.003, 9.137], [6.548, 8.042, 17.696], [5.326, 6.929, 8.218], [5.747, 4.28, 6.435], [1.984, 7.818, 11.749], [3.699, 2.698, 7.433], [1.4, 7.048, 10.443], [3.911, 1.493, 11.439], [3.79, 0.089, 5.601], [2.736, 1.543, 12.601], [8.681, 3.822, 6.268], [6.807, 9.943, 8.586], [9.399, 9.948, 9.946], [9.781, 2.57, 12.682], [4.597, 8.189, 6.048], [6.177, 4.528, 7.986], [0.676, 4.201, 8.612], [4.146, 2.521, 10.214], [8.748, 3.639, 7.888], [8.982, 10.395, 5.38], [5.839, 10.326, 15.528], [6.932, 5.986, 10.133], [1.889, 9.407, 6.948], [8.011, 6.479, 7.872], [9.873, 2.045, 9.738], [7.578, 0.898, 8.809], [2.177, 4.417, 9.187], [4.516, 2.015, 8.652], [2.087, 3.106, 12.864], [9.978, 0.842, 7.596], [9.97, 1.032, 5.98], [5.452, 10.163, 7.696], [8.366, 7.775, 5.557], [5.299, 3.549, 10.714], [2.732, 6.909, 7.254], [6.565, 5.153, 17.01], [0.962, 0.732, 5.373], [1.524, 0.679, 11.98], [2.618, 3.228, 10.197], [8.066, 5.177, 16.436], [9.45, 2.54, 5.621], [2.49, 1.681, 7.11], [6.385, 2.591, 13.001], [7.912, 9.303, 5.898], [6.654, 1.263, 15.829], [6.791, 9.27, 10.04], [9.066, 6.73, 6.612], [5.712, 3.873, 12.276], [4.341, 6.862, 6.908], [4.889, 5.607, 6.003], [2.745, 3.97, 16.836], [9.337, 5.275, 5.93], [9.752, 3.567, 9.137], [3.32, 1.155, 14.032], [0.046, 7.358, 6.942], [0.077, 6.25, 10.96], [9.283, 4.291, 10.493], [7.828, 9.237, 7.532], [9.871, 9.557, 22.121], [9.131, 4.983, 17.705], [0.758, 6.64, 16.407], [0.484, 0.807, 21.842], [7.203, 7.807, 23.212], [6.051, 2.557, 23.651], [4.612, 2.555, 22.132], [3.243, 9.549, 23.594], [1.529, 8.211, 18.616], [0.799, 6.058, 23.657], [4.646, 0.848, 18.058], [6.052, 6.06, 23.651], [7.197, 0.694, 17.319], [8.48, 9.402, 15.9], [7.203, 4.308, 23.217], [3.242, 6.052, 23.605], [3.832, 9.401, 19.951], [0.485, 4.305, 21.845], [9.868, 2.557, 22.124], [10.617, 9.636, 18.263], [3.206, 0.806, 21.646], [5.732, 4.305, 21.835], [3.243, 2.548, 23.61], [0.61, 9.191, 16.324], [9.87, 6.057, 22.12], [9.853, 2.977, 19.762], [0.8, 2.554, 23.661], [2.534, 2.348, 16.791], [7.185, 2.899, 19.15], [3.178, 9.821, 16.445], [4.42, 6.1, 19.984], [5.523, 6.333, 18.179], [9.819, 7.805, 15.55], [4.67, 2.309, 20.076], [3.903, 1.024, 15.945], [5.733, 7.803, 21.826], [4.614, 6.053, 22.131], [3.209, 7.793, 21.646], [8.49, 2.561, 23.589], [8.013, 8.128, 19.568], [2.142, 2.678, 19.687], [8.243, -0.009, 12.128], [1.951, 7.802, 23.23], [1.95, 4.302, 23.237], [8.459, 4.307, 21.632], [1.914, 6.105, 19.706], [3.009, 4.482, 19.633], [8.459, 0.811, 21.632], [7.2, 0.808, 23.215], [9.678, 6.035, 20.024], [3.266, 0.815, 19.549], [8.49, 9.558, 23.582], [0.336, 6.31, 18.399], [3.757, 7.332, 17.826], [6.309, 1.159, 19.214], [3.207, 4.295, 21.653], [0.8, 9.555, 23.658], [4.616, 9.554, 22.123], [8.308, 3.934, 15.457], [1.952, 0.803, 23.233], [5.507, 2.344, 15.824], [0.487, 7.808, 21.836], [8.266, 4.447, 19.558], [6.052, 9.557, 23.644], [8.491, 6.061, 23.584], [9.401, 7.846, 17.982], [8.461, 7.805, 21.629], [10.415, 0.39, 14.397], [7.079, 6.195, 19.532], [5.73, 0.807, 21.83], [0.603, 2.391, 18.404], [8.123, 3.333, 13.646], [1.719, 5.608, 13.069], [2.443, 8.064, 16.412], [9.995, 1.027, 17.279], [9.435, 5.019, 13.084], [0.381, 4.286, 12.09], [10.14, 0.596, 12.568], [1.4, 0.525, 18.88], [3.07, 7.699, 19.644], [9.34, 0.476, 15.741], [2.714, 7.645, 14.418], [9.638, 9.405, 19.987], [2.949, 4.466, 13.705], [3.953, 4.493, 17.812], [2.817, 4.601, 15.398], [6.961, 9.789, 19.653], [8.412, 6.022, 11.433], [2.372, 5.8, 9.973], [8.023, 1.473, 14.962], [1.393, 4.332, 17.797], [8.346, 6.514, 15.598], [7.045, 4.845, 12.495], [6.876, 9.423, 16.702]]}, "run_times": ["melt and quench of 2 cells with the learned potential PET-MAD, 64 runs (166 atoms): 2,160 to 4,729 s each on 4 vCPUs (Intel Xeon).", "r²SCAN relaxation, 128 runs (166 atoms): 83 to 837 s each on 16 vCPUs (AMD EPYC, Intel Xeon).", "HSE06 single point, 4 runs (166 atoms): 379 to 714 s each on 16 vCPUs (AMD EPYC, Intel Xeon)."]}